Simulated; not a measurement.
{"formula": "C8H6O2", "space_group": "P2_1/c", "property": "band gap", "method": {"name": "HSE06, without phonons or spin–orbit coupling, but for the values that name the coupling", "program": "dft", "known_error": ""}, "values": {"band_gap_eV": 3.96, "gap_type": "direct", "valence_top_at": "Γ", "conduction_bottom_at": "Γ", "least_direct_gap_eV": 3.96, "band_gap_with_spin_orbit_eV": 3.96}, "structure": {"cell": {"a": 10.99, "b": 3.708, "c": 15.472, "beta": 109.13}, "sites": [["C", "4e", 0.0895, 0.2131, 0.4384], ["C", "4e", 0.1164, 0.1046, 0.361], ["C", "4e", 0.1811, 0.1633, 0.5242], ["C", "4e", 0.2343, 0.5606, 0.8689], ["C", "4e", 0.2642, 0.6797, 0.7876], ["C", "4e", 0.2982, 0.5057, 0.0328], ["C", "4e", 0.3244, 0.6204, 0.9549], ["C", "4e", 0.3909, 0.5638, 0.1247], ["H", "4e", -0.0024, 0.1627, 0.931], ["H", "4e", 0.0468, 0.1467, 0.2935], ["H", "4e", 0.1629, 0.2499, 0.5858], ["H", "4e", 0.357, 0.6782, 0.3022], ["H", "4e", 0.3715, 0.0874, 0.6803], ["H", "4e", 0.4146, 0.7556, 0.9613], ["O", "4e", 0.1937, 0.6322, 0.7092], ["O", "4e", 0.4843, 0.7385, 0.6406]], "relaxed_in": "r²SCAN+rVV10", "starting_structure": "a measured one from the Crystallography Open Database"}, "ground_state": {"method": "r²SCAN+rVV10", "program": "dft", "energy_above_hull_meV_per_atom": 256, "band_gap_eV": 2.81, "magnetic_order": "none"}, "notes_on_the_results": {"notes": ["Spin–orbit coupling doesn't change the gap in r²SCAN on this structure, and so is taken not to change HSE06's.", "The remaining notes are on the crystal's structure and ground state.", "Its volume ends 7% smaller than in the measured structure from which it began. The calculation leaves out thermal and zero-point expansion."]}, "run_times": {"this_property": ["HSE06 single point with band energies (64 atoms, 18 k-points, bands at 7 k-points): 64 s on 32 vCPUs (Intel Xeon).", "r²SCAN single point, 2 runs (64 atoms): 4 s (18 k-points) and 18 s (60 k-points) on 16 vCPUs.", "r²SCAN single point with band energies, 2 runs (64 atoms, 18 k-points): 28 s (bands at 11 k-points) and 30 s (bands at 55 k-points) on 16 vCPUs (Intel Xeon).", "r²SCAN+SOC single point with band energies (64 atoms, 18 k-points, with a search for the band edges over many further k-points): 12 s on 16 vCPUs (AMD EPYC).", "Together these used 59 vCPU-minutes.", "Of these, the runs added for a study of the band edges with spin–orbit coupling (methods run: r²SCAN, r²SCAN+SOC) used 25 vCPU-minutes.", "A calculation may also rest on runs that weren't added for it."]}}